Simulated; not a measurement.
{"formula": "Ca4GdO(BO3)3", "space_group": "Cm", "property": "the electronic and static permittivities, Born charges and optical vibrations at Γ", "method": {"name": "the dielectric response, starting from the crystal as relaxed in revPBE", "program": "our DFT code", "run_in": "revPBE", "as_run": ["Our DFT code calculated the response to a field and the vibrations at Γ by perturbation theory in revPBE, for the relaxed crystal, in its magnetic order and averaged over that order's domains."], "by_quantity": ["birefringence: revPBE, of the electrons alone, at long wavelengths; in size", "refractive index: revPBE, of the electrons alone, at long wavelengths"], "in_general": "Perturbation theory gives the electronic permittivity and, except in most magnets, the Born charges. Where it can't take the ground state's functional, another stands in. Harmonic vibrations give the ions' part. Against measurements, r²SCAN's electronic permittivity was typically 5% off (HSE06's 2%), at worst 31% high or 66% low, and the top frequency 3%. Across 120 crystals, r²SCAN's static permittivity was typically 4% off below 20, and 21% above. Our DFT code gives the electrons' response and force constants. A repeat uses VASP. Our own scripts take slopes where runs give only forces or Berry phases, impose symmetry and sum rules, find the modes, and apply Gonze and Lee's formulas."}, "notes": ["Our DFT code calculated the response to a field and the vibrations at Γ by perturbation theory in revPBE, for the relaxed crystal, in its magnetic order and averaged over that order's domains."], "values": {"electronic_permittivity": 3.19, "static_permittivity": 12.8, "refractive_index": 1.785, "birefringence": 0.036, "lowest_optical_vibration_at_Γ_in_cm⁻¹": 46, "highest_vibration_at_Γ_without_the_longitudinal_shift_in_cm⁻¹": 1295, "highest_vibration_at_Γ_with_the_longitudinal_shift_in_cm⁻¹": 1300}, "structure": {"cell": {"a": 8.213, "b": 16.312, "c": 3.614, "beta": 101.37}, "sites": [["Ca", "4b", 0, 0.113, 0], ["Ca", "4b", 0.1214, 0.319, 0.3336], ["Gd", "2a", 0.3592, 0, 0.6777], ["B", "2a", 0.7336, 0, 0.375], ["B", "4b", 0.3057, 0.1954, 0.7519], ["O", "2a", 0.188, 0, 0.0968], ["O", "2a", 0.5599, 0, 0.2861], ["O", "4b", 0.1493, 0.1726, 0.5553], ["O", "4b", 0.3189, 0.4259, 0.4193], ["O", "4b", 0.3232, 0.2704, 0.937], ["O", "4b", 0.4427, 0.1436, 0.7582]], "relaxed_in": "revPBE", "starting_structure": "a measured one from the Crystallography Open Database"}, "notes_on_the_results": {"notes": ["Electronic permittivity ε∞, with the ions held: 3.21 along b, and from 3.11 to 3.24 in the plane of a and c, with a mean of 3.19. Well below the gap and above the vibrations, the mean gives a refractive index of 1.785, and the birefringence is 0.036.", "Born charges in e, as means over directions, with their range over an element's sites: Ca +2.41 to +2.48, Gd +3.76, B +1.89 to +2.08, O −2.37 to −1.86.", "Static permittivity, with the ions free and the cell held: 15.0 along b, and from 10.3 to 12.9 in the plane of a and c, with a mean of 12.8. Of the 9.58 that the ions add to the mean, 1.54 comes from the vibration at 117 cm⁻¹ (kinetic energy 45% Ca, 37% O and 15% Gd), 1.25 from that at 204 cm⁻¹ (59% O and 34% Ca) and 0.97 from that at 279 cm⁻¹ (55% O and 38% Ca). The lowest vibration that adds 0.1 or more is at 46 cm⁻¹ (50% O, 30% Ca and 20% Gd), and adds 0.12. The polar vibrations' mean frequency, weighted by what each adds and taken over inverse squares, is 153 cm⁻¹.", "Optical vibrations at Γ, without the longitudinal shift, run from 46 to 1295 cm⁻¹, and number 51. The lowest one's kinetic energy is 50% O, 30% Ca and 20% Gd, and the highest one's 71% B and 29% O. With the field that a long polar wave brings, the highest frequency in any direction is 1300 cm⁻¹."]}, "run_times": {"this_calculation": ["Our DFT code, revPBE DFPT Γ-point phonons, permittivity and Born charges with their ground state (36 atoms, 24 k-points, spin-polarised): 53 min on 16 vCPUs (AMD EPYC)."]}}